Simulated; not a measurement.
{"formula": "YRh3C", "space_group": "Pm-3m", "property": "Seebeck coefficient against doping and temperature", "of": {"carriers": "electrons"}, "method": {"name": "Boltzmann equation at a constant relaxation time, on HSE06's bands with spin–orbit coupling, as our own script fitted them to its levels and r²SCAN's", "program": "The DFT code and BoltzTraP2 26.3.1", "known_error": "In our tests on five undoped semimetals at 300 K, it had the wrong sign in two, and missed the measured coefficients by 8 to 79 μV/K, while it gave another, Fe₂VAl, a false gap of about 1 eV. In later tests with the DFT code on ScAs and WSi₂, whose bands overlap by over 1 eV, it had the right signs, and missed their small coefficients by up to 7 μV/K. Our only test on a doped crystal whose bands overlap by over 0.1 eV in r²SCAN was Cu₃SbSe₄, which is really a semiconductor, and there it missed measured coefficients by up to 370 μV/K."}, "notes": ["Each mass is that of one parabolic band with as many electrons and the same conductivity or Seebeck coefficient. Those are of the electrons alone, and count the undoped crystal's own among them.", "While one sign of carrier conducts, the coefficient depends on how the relaxation time changes with energy, and not on its length. The second set of values has scattering in proportion to the density of states, which in doped crystals missed measurements by more, nearly always falling short, and sometimes had the wrong sign. Among undoped semimetals it had the measured sign in CoSi, NbP, NbAs, TaAs and ScAs, but on r²SCAN's bands not in Fe₂VAl.", "Doping only moves the Fermi level in the static crystal's bands, which is crude at 10²¹ per cm³. Phonon drag and polarons are left out, and whether the crystal can be so doped or so heated isn't calculated."], "caution": "Some of these results are doubtful; see the notes after them.", "structure": {"cell": {"a": 4.151}, "sites": [["Y", "1a", 0, 0, 0], ["Rh", "3c", 0, 0.5, 0.5], ["C", "1b", 0.5, 0.5, 0.5]], "relaxed_in": "r²SCAN", "starting_structure": "a calculated one from the Materials Project"}, "values": {"net_doping_per_cm3": [1e+18, 1e+19, 1e+20, 1e+21], "seebeck_coefficient_microvolt_per_K": {"300 K": [-10, -10, -11, -11], "600 K": [-15, -15, -16, -25], "900 K": [-13, -13, -17, -37]}, "seebeck_coefficient_with_scattering_by_density_of_states_microvolt_per_K": {"300 K": [15, 15, 9, 10], "600 K": [70, 69, 62, 19], "900 K": [75, 75, 74, 45]}, "conductivity_over_relaxation_time_1e18_per_ohm_m_s": {"300 K": [75, 75, 77, 92], "600 K": [76, 76, 78, 94], "900 K": [80, 80, 81, 96]}, "undoped_seebeck_coefficient_microvolt_per_K": {"300 K": -10, "600 K": -15, "900 K": -13}, "undoped_seebeck_coefficient_with_scattering_by_density_of_states_microvolt_per_K": {"300 K": 16, "600 K": 70, "900 K": 75}, "undoped_conductivity_over_relaxation_time_1e18_per_ohm_m_s": {"300 K": 75, "600 K": 76, "900 K": 80}, "undoped_carriers_of_each_sign_per_cm3": {"300 K": 5.4e+20, "600 K": 5.6e+20, "900 K": 6e+20}, "fermi_level_above_the_conduction_band_bottom_eV": {"300 K": [0.12, 0.12, 0.14, 0.27], "600 K": [0.11, 0.11, 0.13, 0.26], "900 K": [0.1, 0.1, 0.11, 0.24]}, "conductivity_mass_in_electron_masses": {"300 K": [0.86, 0.86, 0.84, 0.86], "600 K": [0.86, 0.86, 0.85, 0.86], "900 K": [0.86, 0.86, 0.86, 0.85]}, "seebeck_mass_in_electron_masses": {"300 K": [1.7, 1.7, 1.6, 1.4], "600 K": [1.6, 1.6, 1.6, 1.6], "900 K": [1.6, 1.6, 1.6, 1.7]}, "highest_power_factor_over_relaxation_time_1e10_W_per_m_K2_s": {"300 K": 1.1, "600 K": 6.0, "900 K": 13}, "doping_at_that_power_factor_per_cm3": {"300 K": 1e+21, "600 K": 1e+21, "900 K": 1e+21}, "seebeck_coefficient_at_that_power_factor_microvolt_per_K": {"300 K": -11, "600 K": -25, "900 K": -37}, "overlap_of_these_bands_eV": 1.17}, "ground_state": {"method": "r²SCAN", "program": "dft", "energy_above_hull_meV_per_atom": 8, "magnetic_order": "none"}, "notes_on_the_results": {"notes": ["The bands are r²SCAN's, corrected by a fit to HSE06's own levels at 54 k-points. Near the edges the fit misses a point that is left out of it by about 16 meV, on average.", "The bands have an overlap of 1.17 eV, against an overlap of 1.19 eV in r²SCAN with spin–orbit coupling. A narrow gap or an overlap can change much with the method, and these results with it.", "Within 0.3 eV of their bottom, the conduction bands have minima at Γ (one valley, shared by 2 bands).", "BoltzTraP2 interpolated the bands from 650 k-points that symmetry leaves distinct, and misses further points in and around the overlap by about 2 meV.", "If the real crystal has a gap, even HSE06 may leave it too narrow or closed, since the structure was relaxed without one, which can move the bonds that set it.", "The undoped crystal's own electrons and holes change the coefficient by 10 μV/K or more up to 10²¹ per cm³ at 300 K, up to 10²¹ at 600 K and up to 10²¹ at 900 K, and the second set's often at heavier doping and lower temperature too. Those values hang on the overlap, and on giving electrons and holes the same relaxation time.", "The undoped values hang on the overlap, and the coefficient above all on the assumption that electrons and holes have the same relaxation time. At 300, 600 and 900 K the two sets disagree even in its sign, so the bands alone don't settle it.", "The highest power factor is sought among the dopings of 10¹⁷ to 10²¹ per cm³ that give the coefficient the carriers' own sign, and leave the Fermi level within 0.5 eV of the overlap. At 300, 600 and 900 K it is still rising at one of those limits. At 300, 600 and 900 K its coefficient is under 100 μV/K in size, so the carriers' own conduction of heat would leave a poor thermoelectric."]}, "run_times": {"this_property": ["r²SCAN+SOC single point with band energies, 3 runs (5 atoms, 686 k-points): from 15 s (bands at 4 k-points) to 24 s (bands at 35 k-points) on 4 vCPUs (AMD EPYC), summing to 55 s.", "r²SCAN+SOC single point with band energies, 7 runs (5 atoms, 686 k-points): from 11 s (bands at 122 k-points) to 36 s (bands at 179 k-points) on 16 vCPUs, summing to 2.0 min.", "Gaussian-process model of a hybrid's correction to the bands, 4 runs: 1 to 2 s each on 4 vCPUs (Intel Xeon), summing to 7 s.", "HSE06+SOC single point with band energies, 3 runs (5 atoms, 5×5×5 k-mesh, light settings): from 38 s (bands at 13 k-points) to 50 s (bands at 18 k-points) on 16 vCPUs (AMD EPYC), summing to 2.2 min.", "BoltzTraP2, band interpolation and Boltzmann transport (5 atoms, 9 bands, 650 irreducible k-points): 47 s on 4 vCPUs (Intel Xeon).", "BoltzTraP2, band interpolation and search for valleys (5 atoms, 9 bands, 650 irreducible k-points): 42 s on 4 vCPUs (Intel Xeon).", "Together these used 77 vCPU-minutes."]}}